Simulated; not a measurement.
{"formula": "Sr2Ga2S5", "space_group": "Pbca", "property": "relaxed structure and formation energy", "method": {"name": "r²SCAN", "program": "dft", "known_error": "On compounds other than oxides and halides in our tests, it missed measured formation enthalpies by 0.06 eV per atom and volumes by 1.6% on average. Its competing phases and elements may have used any of our builds. Put on one zero, their energies agreed within 0.13 meV per atom in nine of ten, but about one magnetic run in fifty ended in another state."}, "notes": ["A learned potential took the relaxation's first steps, and DFT finished it. No distortion of lower symmetry was looked for, except any that an order of spins or orbitals brings, so the crystal may be unstable against one.", "The hull is built from a list of measured and predicted phases of these elements, in the same method. Most of those were relaxed by a learned potential and then loosely by DFT, which in a few left the potential's cell as it was.", "A label such as Sr1 counts that element's sites, in the structure's order.", "Our list of phases has no other structure of this formula, so none was compared.", "The gap in r²SCAN is typically 20 to 30% too narrow, by our tests."], "values": {"formation_energy_eV_per_atom": -1.613, "energy_above_hull_meV_per_atom": 7, "cohesive_energy_eV_per_atom": 4.28, "band_gap_eV": 3.16, "gap_is_direct": true, "least_direct_gap_eV": 3.16, "density_g_per_cm3": 3.71, "volume_Å3_per_atom": 23.59, "magnetic_order": "none", "dimensions_of_bonding": 3, "is_polar": false, "nearest_neighbours_Å": {"Ga–S": 2.23, "Sr–S": 2.96}, "neighbours": {"Sr1": "8 S at 2.96 to 3.69 Å", "Sr2": "8 S (7 at 2.99 to 3.18 and 1 at 3.63 Å) [1 more S at 4.21 Å]", "Ga1 and Ga2": "4 S at 2.23 to 2.34 Å [GaS₄ tetrahedron, angles 98 to 126°]", "S1 and S4": "1 Ga at 2.23 to 2.25 Å and 4 Sr at 2.96 to 3.18 Å", "S2": "2 Ga at 2.28 and 2.29 Å (112° apart) and 2 Sr at 3.08 and 3.31 Å", "S3": "2 Ga at 2.34 Å (116° apart) and 3 Sr (1 at 2.99, 1 at 3.14 and 1 at 3.21 Å)", "S5": "2 Ga at 2.28 and 2.29 Å (102° apart) and 3 Sr (1 at 3.18, 1 at 3.63 and 1 at 3.69 Å)"}, "shortest_distances_of_other_pairs_Å": {"Ga–Ga": 3.57, "Sr–Ga": 3.71}, "lowest_mixture_of_other_formulas": [{"formula": "SrGa2S4", "space_group": "Fddd", "share_of_atoms": 0.778, "formation_energy_eV_per_atom": -1.379, "structure_is_from": "the Materials Project"}, {"formula": "SrS", "space_group": "Fm-3m", "share_of_atoms": 0.222, "formation_energy_eV_per_atom": -2.464, "structure_is_from": "the Materials Project"}], "energy_above_that_mixture_meV_per_atom": 7}, "measured": ["Measured at an unlisted temperature: a = 11.180 Å, b = 12.523 Å and c = 12.034 Å (Eisenmann and Hofmann, Zeitschrift für anorganische und allgemeine Chemie 580, 151, 1990; COD 1539692). The relaxed volume is 0.8% larger. In the measured cell, the relaxed fractional coordinates put every atom within 0.03 Å of its measured place.", "Measured: volume 23.40 Å³/atom (diffraction)."], "structure": {"cell": {"a": 11.202, "b": 12.569, "c": 12.065}, "sites": [["Sr", "8c", -0.0005, 0.1972, 0.0236], ["Sr", "8c", 0.2478, 0.191, 0.7455], ["Ga", "8c", 0.06, 0.5485, 0.2039], ["Ga", "8c", 0.2245, 0.0273, 0.4633], ["S", "8c", 0.0067, 0.7181, 0.2235], ["S", "8c", 0.0709, 0.5635, 0.8834], ["S", "8c", 0.0964, 0.0243, 0.8788], ["S", "8c", 0.2355, 0.2045, 0.4851], ["S", "8c", 0.2484, 0.0396, 0.1375]], "relaxed_in": "r²SCAN", "before_relaxation": {"source": "a measured one from the Crystallography Open Database", "space_group": "Pbca", "cell": {"a": 11.18, "b": 12.523, "c": 12.034}, "sites": [["Sr", "8c", 0.0006, 0.1975, 0.0242], ["Sr", "8c", 0.2486, 0.1924, 0.7442], ["Ga", "8c", 0.0599, 0.5482, 0.2034], ["Ga", "8c", 0.2253, 0.026, 0.4641], ["S", "8c", 0.0057, 0.718, 0.2233], ["S", "8c", 0.0708, 0.5652, 0.8848], ["S", "8c", 0.096, 0.0251, 0.8784], ["S", "8c", 0.236, 0.2042, 0.4855], ["S", "8c", 0.2468, 0.041, 0.1384]]}}, "notes_on_the_results": {"notes": ["Through its 8 S, Sr1 shares faces with 3 Sr, edges with 2 Sr and 3 Ga, and corners with 6 Sr and 6 Ga. Through its 8 S, Sr2 shares faces with 3 Sr, edges with 1 Sr and 4 Ga, and corners with 8 Sr and 4 Ga. Through its 4 S, Ga1 shares edges with 3 Sr, and corners with 6 Sr and 3 Ga (Ga–S–Ga 102 to 116°). Through its 4 S, Ga2 shares edges with 4 Sr, and corners with 4 Sr and 3 Ga (Ga–S–Ga 102 to 116°).", "The formation energy is relative to fcc Sr (ferromagnetic in r²SCAN, unlike the real metal; the moments lower that metal by about 8 meV per Sr atom), α-Ga and orthorhombic S₈.", "The relaxed crystal is itself among the listed phases, one from the Materials Project, and the Materials Project or the COD lists a sample in its space group.", "No moments survive from a start with parallel spins.", "The band gap is direct, at Γ."]}, "run_times": {"relaxation_and_ground_state": ["The learned potential PET-MAD, first guess at the structure, which DFT may not use (72 atoms): 15 s on 4 vCPUs (Intel Xeon).", "r²SCAN single point, 2 runs (72 atoms): 20 s (8 k-points, spin-polarised) and 35 s (36 k-points) on 16 vCPUs (AMD EPYC).", "r²SCAN relaxation (72 atoms, 8 k-points, 6 steps): 31 s on 16 vCPUs (AMD EPYC).", "r²SCAN single point with band energies, 2 runs (72 atoms, 8 k-points): 26 s (bands at 4 k-points) and 78 s (bands at 33 k-points) on 16 vCPUs (AMD EPYC).", "Together these used 52 vCPU-minutes."]}}